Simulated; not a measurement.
{"formula": "MgTa2O6", "space_group": "Pmn2_1", "property": "effective masses", "method": {"name": "r²SCAN without spin–orbit coupling or phonons, as the bare bands' conductivity masses, averaged over each edge's carriers at 300 K", "program": "The DFT code and BoltzTraP2 26.3.1", "known_error": "We have no test on bands as narrow as its holes', whose masses depend strongly on the functional, and whose real carriers often hop as small polarons, while in our tests the electrons' masses of 12 semiconductors were 8% off HSE06's."}, "notes": ["A carrier's mass is the harmonic mean over directions.", "The distance to the next band is the least at one k-point, among the states within 0.1 eV of the edge.", "Spin–orbit coupling on its heavy atoms can change the masses markedly.", "Coordinates of k are in the reciprocal axes of the conventional cell.", "The remaining notes are on the crystal's structure and ground state.", "In a wide-gap oxide of Ti, V, Nb, Ta, Mo or W, the gap in r²SCAN is typically 0 to 15% below the measured edge of absorption, by our tests."], "structure": {"cell": {"a": 7.501, "b": 5.493, "c": 5.149}, "sites": [["Mg", "2a", 0, 0.1768, 0], ["Ta", "4b", 0.2475, 0.7387, 0.0233], ["O", "2a", 0, 0.2713, 0.3865], ["O", "2a", 0, 0.7882, 0.1299], ["O", "4b", 0.1827, 0.4356, 0.8545], ["O", "4b", 0.1919, 0.9777, 0.7609]], "relaxed_in": "r²SCAN", "starting_structure": "a calculated one from the Alexandria database"}, "values": {"electron_mass_mₑ": 0.89, "electron_masses_by_direction_mₑ": {"along a": 0.57, "along b": 1.2, "along c": 1.3}, "electron_density_of_states_mass_mₑ": 0.98, "effective_density_of_conduction_states_at_300_K_per_cm3": 2.4e+19, "conduction_bottom_at": "Γ", "distance_to_the_next_conduction_band_eV": 0.22, "hole_mass_mₑ": 4.1, "hole_masses_by_direction_mₑ": {"along b": 3.9, "along a": 3.9, "along c": 4.7}, "hole_density_of_states_mass_mₑ": 5.4, "effective_density_of_valence_states_at_300_K_per_cm3": 3.1e+20, "valence_top_at": "near k = (0.32, 0, 0)", "distance_to_the_next_valence_band_eV": 0.0}, "ground_state": {"method": "r²SCAN", "program": "dft", "energy_above_hull_meV_per_atom": 77, "magnetic_order": "none"}, "notes_on_the_results": {"notes": ["The remaining notes are on the crystal's structure and ground state.", "The crystal lies 77 meV per atom above another structure of this formula, one built by analogy with a form of CdTa₂O₆, in space group Pbcn.", "Another structure of this formula, a measured one (COD 2002433) in space group P4_2/mnm, lies 71 meV per atom below the crystal."]}, "run_times": {"this_property": ["r²SCAN single point with band energies, 5 runs (18 atoms, 54 k-points): from 12 s (bands at 54 k-points) to 26 s (bands at 320 k-points) on 16 vCPUs (AMD EPYC), summing to 1.7 min.", "r²SCAN single point with band energies, 2 runs (18 atoms, 54 k-points): 14 s (bands at 20 k-points) and 16 s (bands at 1 k-point) on 4 vCPUs (AMD EPYC).", "BoltzTraP2, band interpolation and Boltzmann transport (18 atoms, 8 bands, 569 irreducible k-points): 21 s on 4 vCPUs (AMD EPYC).", "Together these used 31 vCPU-minutes."]}}